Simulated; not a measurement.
{"formula": "ZnP2", "space_group": "P4_32_12", "property": "second-order optical susceptibility", "method": {"name": "the symmetry of the structure as r²SCAN relaxed it, within 0.03 Å", "program": "dft", "known_error": "It is exact for that structure, but the relaxation can lose a weak distortion, and can't find one that the starting structure's symmetry forbids."}, "notes": ["It is zero at low frequency, since the point group allows only d₁₄ = −d₂₅, which Kleinman's symmetry forbids there. At higher frequencies d₁₄ needn't be zero.", "The remaining notes are on the crystal's structure and ground state.", "The gap in r²SCAN is typically 20 to 30% too narrow, by our tests."], "values": {"powder_d_pm_per_V": 0.0, "largest_d_with_pump_and_harmonic_polarised_alike_pm_per_V": 0.0}, "structure": {"cell": {"a": 5.059, "c": 18.43}, "sites": [["Zn", "8b", 0.1373, 0.3456, 0.1991], ["P", "8b", 0.0087, 0.0178, 0.374], ["P", "8b", 0.1808, 0.6967, 0.441]], "relaxed_in": "r²SCAN", "starting_structure": "a measured one from the Crystallography Open Database"}, "ground_state": {"method": "r²SCAN", "program": "dft", "energy_above_hull_meV_per_atom": 0, "magnetic_order": "none"}}